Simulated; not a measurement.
{"formula": "HfGe2F8", "space_group": "C2/m", "property": "surface energy and band edges", "of": {"face": "(2 0 1)", "termination": "Ge, with 2 F at 0.29 Å and F at 1.26 Å beneath it as cut"}, "method": {"name": "r²SCAN+rVV10 on a slab, with HSE06 for the band edges that are marked so", "program": "dft", "known_error": "In our tests on ten faces, ionisation energies were on average 0.4 eV off in HSE06 and 0.8 in r²SCAN, and up to 1.1 and 1.7 too low (MgO), and seven faces' affinities 0.3 and 0.4 eV off on average, and up to 0.9 and 1.2; the surface energy is untested."}, "notes": ["The band edges are the crystal's own, and leave out the face's states in the gap.", "Layers, chains or molecules can stay where the learned potential left them, with forces under the limit, so the outer atoms' moves are unsure.", "The cut isn't flat, but goes round some atoms.", "The cut breaks 3.6 Ge–F (2.10 Å) bonds per nm², for the two new faces together.", "The slab is bare and stoichiometric. A learned potential (PET-OMat) chose its cut and starting positions, from which r²SCAN+rVV10 relaxed it, with its middle held. A reconstruction may have been missed.", "The values leave out spin–orbit coupling.", "The remaining notes are on the crystal's structure and ground state.", "The gap of a halide in r²SCAN+rVV10 is typically 25 to 35% too narrow, by our tests."], "values": {"surface_energy_J_per_m2": 0.2, "ionisation_energy_eV": 7.36, "electron_affinity_eV": 2.17, "ionisation_energy_hse06_eV": 7.83, "electron_affinity_hse06_eV": 1.75, "gap_at_face_eV": 5.05, "filled_surface_states_above_valence_top_eV": 0.14, "tensile_surface_stress_averaged_over_directions_N_per_m": 0.3, "outer_atoms_move_out_from_slab_middle_A": {"Ge": -0.18}}, "structure": {"cell": {"a": 9.212, "b": 7.24, "c": 5.093, "beta": 104.22}, "sites": [["Hf", "2a", 0, 0, 0], ["Ge", "4i", 0.3565, 0, 0.7154], ["F", "4i", 0.1309, 0, 0.7346], ["F", "4i", 0.3843, 0, 0.0846], ["F", "8j", 0.1279, 0.1963, 0.218]], "relaxed_in": "r²SCAN+rVV10", "starting_structure": "a calculated one from the Alexandria database", "slab": {"atoms": 66, "thickness_A": 17.8, "surface_cell": {"a": 7.24, "b": 8.47, "gamma": 115.3}}}, "ground_state": {"method": "r²SCAN+rVV10", "program": "dft", "energy_above_hull_meV_per_atom": 76, "magnetic_order": "none"}, "run_times": {"this_property": ["The learned potential PET-OMat, first guess at the structure, which DFT may not use (11 atoms): 8 s on 4 vCPUs (Intel Xeon).", "The learned potential PET-OMat, screening and relaxations of candidate slabs, 3 runs (at most 128 atoms): from 72 s (1 face) to 5.9 min (12 faces) on 16 vCPUs (AMD EPYC), summing to 9.2 min.", "r²SCAN+rVV10 relaxation in a fixed cell, 2 runs (9 k-points, cell with vacuum): 17 s (33 atoms, 7 steps) and 35 s (44 atoms, 8 steps) on 16 vCPUs (AMD EPYC).", "r²SCAN+rVV10 single point, 4 runs: from 5 s (11 atoms, 80 k-points) to 27 s (33 atoms, 16 k-points, cell with vacuum) on 4 vCPUs (Intel Xeon 6975P-C), summing to 66 s.", "r²SCAN+rVV10 relaxation in a fixed cell, 4 runs (cell with vacuum): from 32 s (33 atoms, 12 k-points, 9 steps) to 2.5 min (66 atoms, 9 k-points, 9 steps) on 16 vCPUs (Intel Xeon), summing to 4.6 min.", "r²SCAN+rVV10 single point, 4 runs (cell with vacuum): from 20 s (33 atoms, 12 k-points) to 37 s (66 atoms, 9 k-points) on 16 vCPUs (Intel Xeon), summing to 1.9 min.", "r²SCAN+rVV10 single point, 4 runs: from 10 s (11 atoms, 72 k-points) to 46 s (44 atoms, 4 k-points, cell with vacuum) on 4 vCPUs (Intel Xeon), summing to 1.8 min.", "r²SCAN+rVV10 single point with band energies, 3 runs (cell with vacuum): from 64 s (66 atoms, 9 k-points, bands at 13 k-points) to 76 s (55 atoms, 16 k-points, bands at 24 k-points) on 16 vCPUs (Intel Xeon), summing to 3.4 min.", "r²SCAN+rVV10 single point with band energies, 2 runs (11 atoms, bands at 1 k-point): 5 s (36 k-points) and 6 s (50 k-points) on 4 vCPUs (Intel Xeon).", "HSE06 single point with band energies (11 atoms, 36 k-points, bands at 8 k-points): 19 s on 16 vCPUs (AMD EPYC).", "HSE06 single point, 3 runs (cell with vacuum): from 52 s (44 atoms, 4 k-points) to 67 s (33 atoms, 9 k-points) on 16 vCPUs (Intel Xeon), summing to 2.9 min.", "Together these used 6.4 vCPU-hours.", "These runs were for 3 cuts of its faces together."]}}